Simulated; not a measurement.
{"formula": "Cu2TiSe3", "space_group": "C2/m", "property": "lattice thermal conductivity", "of": {"temperature_K": 300}, "method": {"name": "the phonons' Boltzmann equation with three-phonon, four-phonon and isotope scattering, and wave-like tunnelling between branches, on forces from r²SCAN", "program": "The DFT code, phono3py 4.13 and FourPhonon 1.3, with our own scripts for the force constants", "known_error": "In our test of r²SCAN near 300 K on 44 crystals that are bonded in three dimensions, it lay typically 13% above single crystals' measured values and 50% above polycrystals', and one in ten was off by a factor of 2."}, "notes": ["The crystal is taken as perfectly ordered, and any mixing of its elements on one kind of site, as in a solid solution, would usually lower the conductivity, and greatly if their masses differ widely.", "The conductivity is a mean over directions, for the perfect lattice as it is at 0 K, whether or not that survives to this temperature.", "The force constants were fitted to the forces in 118 randomly displaced supercells, with Born charges found by perturbation theory with r²SCAN.", "The strongest bonds set the cubic forces' share, which says little of a loosely held atom.", "The carriers' medians are weighted by the heat that each mode carries, and that of the free path needn't be the product of the other two. These medians follow whichever modes still carry the heat, so more scattering can raise them.", "Branches are counted from the lowest at each wavevector.", "The phonons' mesh has 810 wavevectors, and a listed mode's share of the heat is that of all its equivalent wavevectors together. The modes nearest Γ also stand for the longer waves that the mesh misses, so their shares, and those of the lowest frequencies, depend on the mesh.", "Tunnelling between branches is in the conductivity, and is left out of the shares of the heat and of the medians.", "An element's sites are numbered in the order in which the structure lists them.", "Wavevectors q are in the reciprocal axes of the conventional cell.", "The remaining notes are on the crystal's structure and ground state.", "r²SCAN puts Cu's and Ag's filled d levels too high, so such a compound's gap is typically 0.6 to 1.1 eV too narrow, and can close."], "structure": {"cell": {"a": 18.724, "b": 3.758, "c": 6.691, "beta": 95.09}, "sites": [["Cu", "4i", 0.0418, 0, 0.1635], ["Cu", "4i", 0.2898, 0, 0.5626], ["Ti", "4i", 0.3532, 0, 0.9427], ["Se", "4i", 0.0901, 0, 0.8431], ["Se", "4i", 0.2448, 0, 0.2107], ["Se", "4i", 0.4172, 0, 0.6409]], "relaxed_in": "r²SCAN", "starting_structure": "a calculated one, made by putting other elements into a structure from the Materials Project or the Crystallography Open Database and relaxing it with the learned potential PET-OMat"}, "values": {"conductivity_W_per_m_K": 2.3, "conductivity_by_axis_W_per_m_K": {"a": 2.1, "b": 2.9, "c": 1.8}, "principal_conductivities_W_per_m_K": [1.5, 2.5, 2.9], "isotopically_pure_conductivity_W_per_m_K": 2.3, "conductivity_in_100_nm_grains_W_per_m_K": 1.4, "conductivity_by_axis_within_one_100_nm_grain_W_per_m_K": {"a": 1.2, "b": 2.0, "c": 1.1}, "frequency_below_which_heat_is_carried_in_100_nm_grains_cm-1": {"50%": 41, "90%": 115}, "percent_of_heat_by_the_lowest_three_branches_in_100_nm_grains": 66, "lattice_thermal_diffusivity_mm2_per_s": 1.1, "isochoric_heat_capacity_MJ_per_m3_K": 2.0, "heat_carriers": {"median_free_path_nm": 51, "median_speed_km_per_s": 2.1, "median_lifetime_ps": 21, "percent_of_heat_capacity_that_carries_half_the_heat": 0.37}, "frequency_below_which_heat_is_carried_cm-1": {"50%": 32, "90%": 89}, "percent_of_heat_by_frequency_cm-1": {"0 to 20": 18, "20 to 40": 47, "40 to 60": 15, "60 to 80": 9, "80 to 100": 3, "100 to 120": 2, "120 to 140": 2, "over 140": 4}, "percent_of_heat_by_branch": {"1": 25, "2": 28, "3": 26, "4": 3, "5": 3, "6": 4, "7 to 36": 12}, "modes_that_carry_the_most_heat": [{"branch": 3, "at": "q = (1/3, 0, 0)", "equivalent_wavevectors": 2, "frequency_cm-1": 27, "speed_km_per_s": 4.5, "lifetime_ps": 53, "percent_of_heat": 4.4}, {"branch": 3, "at": "q = (0, 0, 1/9)", "equivalent_wavevectors": 2, "frequency_cm-1": 22, "speed_km_per_s": 3.9, "lifetime_ps": 65, "percent_of_heat": 3.6}, {"branch": 3, "at": "q = (0, 1/15, 0)", "equivalent_wavevectors": 2, "frequency_cm-1": 26, "speed_km_per_s": 4.2, "lifetime_ps": 45, "percent_of_heat": 3.2}, {"branch": 2, "at": "q = (1/3, 1/15, 0)", "equivalent_wavevectors": 4, "frequency_cm-1": 21, "speed_km_per_s": 2.4, "lifetime_ps": 62, "percent_of_heat": 2.4}, {"branch": 1, "at": "q = (1/3, 0, 0)", "equivalent_wavevectors": 2, "frequency_cm-1": 12, "speed_km_per_s": 1.9, "lifetime_ps": 170, "percent_of_heat": 2.4}, {"branch": 1, "at": "q = (0, 1/15, 0)", "equivalent_wavevectors": 2, "frequency_cm-1": 12, "speed_km_per_s": 2.1, "lifetime_ps": 130, "percent_of_heat": 2.3}, {"branch": 3, "at": "q = (1/3, 1/15, 0)", "equivalent_wavevectors": 4, "frequency_cm-1": 35, "speed_km_per_s": 3.9, "lifetime_ps": 21, "percent_of_heat": 2.2}, {"branch": 3, "at": "q = (0, 1/15, 1/9)", "equivalent_wavevectors": 4, "frequency_cm-1": 32, "speed_km_per_s": 3.9, "lifetime_ps": 21, "percent_of_heat": 2.1}], "heat_capacity_weighted_anharmonic_linewidth_percent_of_frequency": 3.6, "cubic_forces_at_classical_thermal_displacements_percent_of_harmonic": 21, "four_phonon_percent_of_heat_carrying_phonons_scattering": 9, "tunnelling_percent_of_conductivity": 7}, "ground_state": {"method": "r²SCAN", "program": "dft", "energy_above_hull_meV_per_atom": 0, "magnetic_order": "none"}, "notes_on_the_results": {"notes": ["The direction of the lowest principal value lies 32° from c.", "The conductivity would be 10% higher without four-phonon scattering, and 1% lower in the relaxation-time approximation.", "Our own correction for the longest sound waves, which phono3py's mesh samples poorly, gives 16% of the conductivity.", "The grains' walls are taken to scatter every phonon. The conductivity in grains includes 0.16 W/(m K) of tunnelling, which was calculated again with the walls' scattering added to the modes' widths. The values by axis within one grain include tunnelling.", "Tunnelling isn't calculated again for the mean values without four-phonon scattering and with one isotope of each element, but is held at 0.16 W/(m K).", "By the fitted force constants, the lowest optical mode at Γ is 49 cm⁻¹, moving the atoms mostly along b, with 52% of its kinetic energy on Se (36% on Se3 and 15% on Se1), 36% on Cu (36% on Cu1) and 12% on Ti; and the lowest mode of the waves that double the cell, at the zone-boundary point q = (1, 0, 0), is 27 cm⁻¹, moving the atoms mostly along b, with 54% of its kinetic energy on Se (25% on Se2 and 15% on Se3) and 38% on Cu (26% on Cu2 and 12% on Cu1). Under 40 cm⁻¹ the fit can be off by tens of cm⁻¹, and can hide a weak instability. A mode can be low because its atoms are heavy, so these shares needn't show which atom is held most loosely.", "A separate calculation of its harmonic spectrum, by frozen waves, found no imaginary mode at its own wavevectors."]}, "run_times": {"this_property": ["Drawing of randomly displaced supercells: 2 s on 4 vCPUs (Intel Xeon).", "r²SCAN single point, 87 runs: from 63 s (36 atoms, 36 k-points) to 6.8 min (60 atoms, 24 k-points) on 4 vCPUs, summing to 4.0 h.", "r²SCAN single point, 20 runs: from 21 s (36 atoms, 42 k-points) to 70 s (60 atoms, 28 k-points) on 16 vCPUs, summing to 12 min.", "r²SCAN single point, 15 runs: from 4 s (48 atoms, 24 k-points) to 5 s (60 atoms, 24 k-points) on one H100 GPU, summing to 61 s.", "r²SCAN DFPT permittivity and Born charges with their ground state (12 atoms, 160 k-points, 270-point k-mesh for the density and further k-points of its own for the field's response): 9 s on one H100 GPU.", "phono3py and FourPhonon, phonon Boltzmann transport with three-phonon scattering and randomly sampled four-phonon processes, after a fit of force constants to given forces (12 atoms, 810 three-phonon q-points): 6.8 min on 16 vCPUs (Intel Xeon).", "Together these used 21 vCPU-hours and 70 s of an H100."]}}